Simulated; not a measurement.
{"formula": "Cu2InTe2S", "space_group": "Cc", "property": "relaxed structure and formation energy", "method": {"name": "r²SCAN+rVV10", "program": "dft", "known_error": "On compounds with a large volume per atom in our tests, it missed measured formation enthalpies by 0.06 eV per atom and volumes by 1.7% on average. Its competing phases and elements may have used any of our builds. Put on one zero, their energies agreed within 0.13 meV per atom in nine of ten, but about one magnetic run in fifty ended in another state."}, "notes": ["A learned potential took the relaxation's first steps, and DFT finished it. No distortion of lower symmetry was looked for, except any that an order of spins or orbitals brings, so the crystal may be unstable against one.", "The values with spin–orbit coupling rest on a further run, with no atom moved. All the others leave it out.", "The hull is built from a list of measured and predicted phases of these elements, in the same method. Most of those were relaxed by a learned potential and then loosely by DFT, which in a few left the potential's cell as it was.", "In our tests the cohesive energies of 22 transition metals missed by 0.4 eV per atom on average, and a compound carries its elements' errors in proportion.", "The states at the Fermi level are averaged over about 0.1 eV.", "A label such as Cu1 counts that element's sites, in the structure's order.", "The formation energy is relative to fcc Cu, fcc In, trigonal Te and orthorhombic S₈.", "Our list of phases has no other structure of this formula, so none was compared."], "values": {"formation_energy_eV_per_atom": -0.311, "energy_above_hull_meV_per_atom": 34, "cohesive_energy_eV_per_atom": 3.48, "band_gap_eV": 0.0, "states_at_fermi_level_per_eV_per_atom": 0.49, "unenhanced_sommerfeld_coefficient_mJ_per_K2_per_mol_of_atoms": 1.16, "density_g_per_cm3": 5.92, "volume_Å3_per_atom": 24.74, "magnetic_order": "none", "formation_energy_with_spin_orbit_eV_per_atom": -0.308, "band_gap_with_spin_orbit_eV": 0.0, "states_at_fermi_level_with_spin_orbit_per_eV_per_atom": 0.49, "dimensions_of_bonding": 3, "is_polar": true, "nearest_neighbours_Å": {"Cu–S": 2.24, "In–S": 2.49, "Cu–Te": 2.54}, "neighbours": {"Cu1": "1 S at 2.24 Å and 3 Te (1 at 2.54, 1 at 2.55 and 1 at 2.58 Å) [CuSTe₃ tetrahedron, angles 96 to 120°]", "Cu2": "2 S at 2.29 and 2.30 Å (128° apart) and 2 Te at 2.59 Å [CuS₂Te₂ tetrahedron, angles 98 to 128°]", "In": "1 S at 2.49 Å and 3 Te (1 at 2.77, 1 at 2.79 and 1 at 2.81 Å) [InSTe₃ tetrahedron, angles 102 to 117°]", "Te1": "2 Cu at 2.58 and 2.59 Å and 2 In at 2.79 and 2.81 Å", "Te2": "3 Cu (1 at 2.54, 1 at 2.55 and 1 at 2.59 Å) and 1 In at 2.77 Å", "S": "3 Cu (1 at 2.24, 1 at 2.29 and 1 at 2.30 Å) and 1 In at 2.49 Å"}, "shortest_distances_of_other_pairs_Å": {"Cu–Cu": 3.67, "Cu–In": 3.68}, "lowest_mixture_of_other_formulas": [{"formula": "CuTe", "space_group": "Pmmn", "share_of_atoms": 0.333, "formation_energy_eV_per_atom": -0.069, "structure_is_from": "the Materials Project"}, {"formula": "CuInS2", "space_group": "I-42d", "share_of_atoms": 0.333, "formation_energy_eV_per_atom": -0.633, "structure_is_from": "the Materials Project"}, {"formula": "CuInTe2", "space_group": "I-42d", "share_of_atoms": 0.333, "formation_energy_eV_per_atom": -0.333, "structure_is_from": "the Materials Project"}], "energy_above_that_mixture_meV_per_atom": 34}, "structure": {"cell": {"a": 7.157, "b": 12.413, "c": 7.079, "beta": 109.24}, "sites": [["Cu", "4a", 0, 0.0981, 0], ["Cu", "4a", 0.0495, 0.2449, 0.4636], ["In", "4a", 0.0194, 0.4012, 0.0127], ["Te", "4a", 0.3799, 0.1015, 0.095], ["Te", "4a", 0.4273, 0.4162, 0.1232], ["S", "4a", 0.3837, 0.2616, 0.6258]], "relaxed_in": "r²SCAN+rVV10", "before_relaxation": {"source": "a calculated one from the Open Quantum Materials Database", "space_group": "Cc", "cell": {"a": 7.255, "b": 12.524, "c": 7.185, "beta": 109.6}, "sites": [["Cu", "4a", 0, 0.0965, 0], ["Cu", "4a", 0.0502, 0.247, 0.4646], ["In", "4a", 0.0204, 0.3988, 0.0119], ["Te", "4a", 0.3796, 0.1, 0.0937], ["Te", "4a", 0.4291, 0.4143, 0.1242], ["S", "4a", 0.3844, 0.2633, 0.6272]]}}, "notes_on_the_results": {"notes": ["Through its 3 Te and 1 S, Cu1 shares corners with 7 Cu (Cu–S/Te–Cu 108 to 120°) and 5 In. Through its 2 Te and 2 S, Cu2 shares corners with 7 Cu (Cu–S/Te–Cu 108 to 128°) and 5 In. Through its 3 Te and 1 S, In shares corners with 10 Cu and 2 In (In–Te–In 100°).", "No lower state came from starting with parallel or opposed spins."]}, "run_times": {"relaxation_and_ground_state": ["The learned potential PET-MAD, first guess at the structure, which DFT may not use (12 atoms): 13 s on 4 vCPUs (AMD EPYC).", "r²SCAN+rVV10 single point (12 atoms, 36 k-points, spin-polarised): 43 s on 4 vCPUs (AMD EPYC).", "r²SCAN+rVV10 single point, 11 runs: from 11 s (12 atoms, 120 k-points, light settings) to 46 s (24 atoms, 60 k-points, spin-polarised, light settings) on 16 vCPUs (AMD EPYC), summing to 4.7 min.", "r²SCAN+rVV10 relaxation (12 atoms, 150 k-points, 5 steps): 30 s on 16 vCPUs (AMD EPYC).", "r²SCAN+rVV10 single point with band energies (12 atoms, 180 k-points, bands at 260 k-points): 54 s on 16 vCPUs (AMD EPYC).", "r²SCAN+rVV10 single point with density of states (12 atoms, 4×4×4 k-mesh, 8×8×8 k-mesh for the density of states): 26 s on 16 vCPUs (AMD EPYC).", "r²SCAN+rVV10+SOC single point with density of states (12 atoms, 4×4×4 k-mesh, 8×8×8 k-mesh for the density of states): 2.5 min on 16 vCPUs (AMD EPYC).", "Together these used 2.5 vCPU-hours."]}}